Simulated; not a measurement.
{"formula": "Mo5Si3", "space_group": "I4/mcm", "property": "dilute substitutional solute", "of": {"solute": "Hf"}, "method": {"name": "r²SCAN supercell, relaxed in a fixed cell and corrected for its strain", "program": "dft", "known_error": "In pure non-magnetic metals, plain r²SCAN missed 22 measured heats of solution by 0.13 eV on average and up to 0.5, 32 changes of volume by 0.6 Å³ and up to 3.8, with transition metals' the worst, and 18 bindings with a vacancy by 0.07 eV and up to 0.2, and all three heats at saturation were 0.3 to 0.7 eV too high; no compound was checked."}, "notes": ["One atom of Hf took the place of one of Mo or Si in a supercell of 48 atoms that repeats every 9.6 Å, and the atoms were relaxed in the fixed cell. Each of four unlike sites was calculated.", "No site between the atoms was calculated. Each relaxation kept its starting symmetry, so a lower form with less would have been missed. Zero-point motion and the entropy of vibrations are left out.", "An element's sites are numbered in the order in which the structure lists them."], "values": {"replaces": "Mo", "site": ["Mo", "16k", 0.0768, 0.2239, 0], "heat_of_solution_from_its_element_eV": -1.03, "chemical_potential_of_the_replaced_atom_for_that_heat_from_its_element_eV": -0.31, "heat_of_solution_at_saturation_eV": 0.38, "change_of_volume_Å3_per_solute_atom": 5.2}, "structure": {"cell": {"a": 9.64, "c": 4.895}, "sites": [["Mo", "4b", 0, 0.5, 0.25], ["Mo", "16k", 0.0768, 0.2239, 0], ["Si", "4a", 0, 0, 0.25], ["Si", "8h", 0.1672, 0.6672, 0]], "relaxed_in": "r²SCAN", "starting_structure": "a measured one from the Crystallography Open Database"}, "ground_state": {"method": "r²SCAN", "program": "dft", "energy_above_hull_meV_per_atom": 0, "magnetic_order": "none"}, "notes_on_the_results": {"notes": ["Its heat of solution on Mo2 is −1.03 eV, counted from hcp Hf (space group P6_3/mmc), so dissolving it gives off heat. That is for the growth of the host that favours the solute most, with a chemical potential, counted from the element at 0 K, of −0.31 eV for Mo, in equilibrium with solid MoSi₂ from the Materials Project. It would be −0.34 eV on Mo1, 1.51 eV on Si2 and 2.99 eV on Si1, in the growth that favours each. So those differences aren't site preferences. In a growth in which the host is poorest in Mo, the Hf prefers the site of Mo2 to that of Si2 by 2.73 eV. In a growth in which the host is poorest in Si, the Hf prefers the site of Mo2 to that of Si2 by 2.42 eV. At saturation the heat on Mo2 is 0.38 eV, with chemical potentials, counted from the elements at 0 K, of −1.29 eV for Hf and −0.19 eV for Mo, in equilibrium with solid Mo₃Si from the Materials Project and solid Hf₂Mo₃Si₄ from the Materials Project. The higher that is, the less dissolves.", "Relaxing moves the nearest atoms: 6 Si by 0.05 Å outwards on average; 5 Mo by 0.02 Å outwards on average. By the cell's stress and the host's bulk modulus, each atom of Hf would swell the crystal by 5.2 Å³, or 36% of a mean atom's volume. For the fixed cell's strain, 0.02 eV has been taken off its energy there. No moment was put on the solute."]}, "run_times": {"this_property": ["Choice of a supercell: 2 s on 16 vCPUs (AMD EPYC).", "r²SCAN single point, 11 runs: from 30 s (48 atoms, 3×3×3 k-mesh, spin-polarised) to 3.0 min (48 atoms, 200 k-points) on 16 vCPUs (AMD EPYC), summing to 14 min.", "r²SCAN relaxation in a fixed cell, 8 runs (48 atoms, 3×3×3 k-mesh): from 23 s (4 steps) to 57 s (5 steps) on 16 vCPUs (AMD EPYC), summing to 4.7 min.", "Together these used 4.9 vCPU-hours.", "Its runs, timed or not, include those on the perfect crystal, but not any shared ones behind its elements' energies and its competing phases."]}}